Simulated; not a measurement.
{"formula": "SrScH5", "space_group": "C2/c", "property": "relaxed structure and formation energy", "method": {"name": "r²SCAN", "program": "dft", "known_error": "On compounds other than oxides and halides in our tests, it missed measured formation enthalpies by 0.06 eV per atom and volumes by 1.6% on average. Its competing phases and elements may have used any of our builds. Put on one zero, their energies agreed within 0.13 meV per atom in nine of ten, but about one magnetic run in fifty ended in another state."}, "notes": ["A learned potential took the relaxation's first steps, and DFT finished it. No distortion of lower symmetry was looked for, except any that an order of spins or orbitals brings, so the crystal may be unstable against one.", "The hull is built from a list of measured and predicted phases of these elements, in the same method. Most of those were relaxed by a learned potential and then loosely by DFT, which in a few left the potential's cell as it was.", "In our tests the cohesive energies of 22 transition metals missed by 0.4 eV per atom on average, and a compound carries its elements' errors in proportion.", "The formation energy leaves out zero-point energy, which matters with so much hydrogen.", "A label such as H1 counts that element's sites, in the structure's order.", "The formation energy is relative to fcc Sr (ferromagnetic in r²SCAN, unlike the real metal; the moments lower that metal by about 8 meV per Sr atom), hcp Sc (ferromagnetic in r²SCAN, unlike the real metal; the moments lower that metal by about 40 meV per Sc atom) and H₂ molecules.", "Our list of phases has no other structure of this formula, so none was compared.", "The gap in r²SCAN is typically 20 to 30% too narrow, by our tests."], "values": {"formation_energy_eV_per_atom": -0.602, "energy_above_hull_meV_per_atom": 26, "cohesive_energy_eV_per_atom": 3.1, "band_gap_eV": 1.87, "gap_is_direct": false, "least_direct_gap_eV": 2.48, "density_g_per_cm3": 2.91, "volume_Å3_per_atom": 11.22, "magnetic_order": "none", "dimensions_of_bonding": 3, "is_polar": false, "nearest_neighbours_Å": {"Sc–H": 2.0, "Sr–H": 2.46}, "neighbours": {"Sr": "10 H (4 at 2.46, 4 at 2.51 and 2 at 2.73 Å)", "Sc": "8 H at 2.00 to 2.16 Å [ScH₈ square antiprism]", "H1": "2 Sc at 2.16 Å (142° apart) and 2 Sr at 2.73 Å", "H2": "1 Sc at 2.01 Å and 3 Sr (1 at 2.46 and 2 at 2.51 Å)", "H3": "2 Sc at 2.00 and 2.03 Å (114° apart) and 1 Sr at 2.46 Å"}, "shortest_distances_of_other_pairs_Å": {"Sc–Sc": 3.38, "Sr–Sc": 3.57}, "lowest_mixture_of_other_formulas": [{"formula": "ScH3", "space_group": "P6_3cm", "share_of_atoms": 0.571, "formation_energy_eV_per_atom": -0.602, "structure_is_by_analogy": true}, {"formula": "SrH2", "space_group": "Pnma", "share_of_atoms": 0.429, "formation_energy_eV_per_atom": -0.661, "structure_is_from": "the Materials Project"}], "energy_above_that_mixture_meV_per_atom": 26}, "structure": {"cell": {"a": 4.099, "b": 14.54, "c": 5.276, "beta": 91.96}, "sites": [["Sr", "4e", 0, 0.1693, 0.25], ["Sc", "4e", 0, 0.4271, 0.25], ["H", "4e", 0, 0.8792, 0.25], ["H", "8f", 0.0049, 0.3189, 0.0145], ["H", "8f", 0.2199, 0.4681, 0.5811]], "relaxed_in": "r²SCAN", "before_relaxation": {"source": "a calculated one from the Alexandria database", "space_group": "C2/c", "cell": {"a": 4.06, "b": 14.467, "c": 5.262, "beta": 91.67}, "sites": [["Sr", "4e", 0, 0.1697, 0.25], ["Sc", "4e", 0, 0.427, 0.25], ["H", "4e", 0, 0.8774, 0.25], ["H", "8f", 0.0046, 0.3185, 0.0143], ["H", "8f", 0.2232, 0.468, 0.5795]]}}, "notes_on_the_results": {"notes": ["Through its 10 H, Sr shares faces with 2 Sc, edges with 6 Sr and 3 Sc, and corners with 2 Sr and 2 Sc. Through its 8 H, Sc shares faces with 2 Sr, edges with 3 Sr and 2 Sc, and corners with 2 Sr and 2 Sc.", "No moments survive from a start with parallel spins.", "The band gap is indirect, from Γ to a point near k = (0.51, 0, 0.1). The least direct gap lies at Γ. Here k is in the reciprocal axes of the conventional cell."]}, "run_times": {"relaxation_and_ground_state": ["The learned potential PET-MAD, first guess at the structure, which DFT may not use (14 atoms): 13 s on 4 vCPUs (AMD EPYC).", "r²SCAN single point, 2 runs (14 atoms): 11 s (72 k-points, spin-polarised) and 18 s (270 k-points) on 4 vCPUs (Intel Xeon).", "r²SCAN relaxation (14 atoms, 72 k-points, 5 steps): 6 s on 16 vCPUs (Intel Xeon).", "r²SCAN single point with band energies (14 atoms, 72 k-points, bands at 120 k-points): 7 s on 16 vCPUs (Intel Xeon).", "r²SCAN single point with band energies (14 atoms, 72 k-points, bands at 15 k-points): 9 s on 4 vCPUs (Intel Xeon).", "Together these used 6.9 vCPU-minutes."]}}